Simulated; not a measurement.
{"formula": "Al6C3N2", "space_group": "R-3m", "property": "point defect", "of": {"defect": "Si on N's site"}, "method": {"name": "r²SCAN supercell at one k-point, searched from several starting structures in PBEsol, corrected for its size, and set against HSE06's band edges", "program": "VASP 6.6.1, with our DFT code for the band edges and the permittivity, and pydefect 0.10.1 for the correction", "known_error": "Twenty-four acceptors' levels were 0.26 eV from measured ones on average, and mostly too deep; formation energies were 0.5 eV off for Schottky and Frenkel pairs, nearly all in halides, and a like calculation of neutral oxygen vacancies was 0.8 eV off; those tests had no host whose gap r²SCAN closes."}, "notes": ["Charges from +1 to −1 were calculated, in a supercell of 99 atoms whose images lie 9.8 Å apart. There, at one mean-value k-point, away from Γ, VASP relaxed six defect structures with PBEsol, and then, with r²SCAN, the best at each charge that the defect held. A relaxation stops, often at its first step in the second functional, once it is predicted to gain under 4 meV more in the first or 8 meV in the second, and that gain is counted. One that runs out of steps may have up to 50 meV left. The size correction (after Kumagai and Oba) uses a static permittivity of 12.2 to 13.2 by axis, from our DFT code's perturbation theory with r²SCAN. That functional gives this crystal next to no gap, so the permittivity is a rough one, from a coarse k-mesh that avoids the points of high symmetry, and with the response to a field in HSE06."], "caution": "Some of these results are doubtful; see the notes after them.", "structure": {"cell": {"a": 3.257, "c": 40.257}, "sites": [["Al", "6c", 0, 0, 0.0873], ["Al", "6c", 0, 0, 0.1893], ["Al", "6c", 0, 0, 0.3087], ["C", "3a", 0, 0, 0], ["C", "6c", 0, 0, 0.1349], ["N", "6c", 0, 0, 0.2636]], "relaxed_in": "r²SCAN", "starting_structure": "a measured one from the Crystallography Open Database"}, "values": {"host_band_gap_eV": 0.41, "stable_charges": [0, -1], "transition_levels": [{"charges": "0/-1", "above_valence_band_eV": 0.16, "below_conduction_band_eV": 0.25, "kind": "shallow acceptor"}], "formation_energy_with_fermi_level_at_valence_band_top_eV": {"0": 3.28, "-1": 3.44}, "formation_energy_with_fermi_level_in_mid_gap_eV": 3.24, "growth_for_these_energies": {"favours_the_defect": "most", "chemical_potentials_from_elements_at_0_K_eV": {"Si": -0.09, "N": -3.26}, "in_equilibrium_with": ["the phases into which the crystal would decompose, in its place", "elemental Al", "solid Al₄C₃ from the Materials Project", "solid SiC from the Materials Project"]}}, "ground_state": {"method": "r²SCAN", "program": "our DFT code", "energy_above_hull_meV_per_atom": 101, "magnetic_order": "none"}, "notes_on_the_results": {"notes": ["Aligned by the mean electrostatic potential, HSE06's valence-band top lies 0.47 eV below r²SCAN's, and its conduction-band bottom 0.08 eV below r²SCAN's, whose gap is 0.02 eV with the supercell's settings. Since its bands meet or nearly do, r²SCAN's edges needn't be the same states as HSE06's, so whatever rests on them is rough. Unless it is said below, a deep level stays put while those edges move, so its depth changes by that edge's shift.", "The level (0/−1) is shallow: no deeper state of its hole was found by a search that began in PBEsol, and a hydrogen-like model with a calculated band mass of 1.9 free-electron masses binds it by roughly 0.16 eV.", "At a charge of −1, it has 4 Al at 2.16 to 2.29 Å, where N had 4 Al at 1.81 to 2.01 Å.", "These energies put the crystal 101 meV per atom above its competing phases of other formulas, so it is taken as level with them, which narrows the chemical potentials' range or fixes them.", "N₂ is taken as no richer than at 1000 K and 1 bar, and all else is at 0 K. No growth is in equilibrium with so unstable a crystal. Its own atoms' chemical potentials are on average 0.10 eV higher than those that are used, and one element's may be several times that, which would shift the formation energies, but not the levels.", "With so narrow a gap in r²SCAN the bands are far from parabolic, so the band mass is rough, and so is a shallow level's depth. Only the nearest neighbours are listed, so longer bonds may be left out.", "The remaining notes are on the crystal's structure and ground state.", "The ground state's bands, in r²SCAN, touch or overlap only slightly, and that functional can close a real gap."]}, "run_times": {"this_property": ["Our DFT code, r²SCAN single point (11 atoms, 100 k-points): 5 s on 4 vCPUs (AMD EPYC).", "Our DFT code, HSE06 single point (11 atoms, 128 k-points): 14 s on 16 vCPUs (AMD EPYC).", "Our DFT code, r²SCAN single point with band energies (11 atoms, 196 k-points, bands at 4 k-points): 6 s on 4 vCPUs (AMD EPYC).", "Our DFT code, r²SCAN DFPT permittivity and Born charges with their ground state (11 atoms, 100 k-points): 41 s on 16 vCPUs (AMD EPYC).", "Our DFT code, HSE06 DFPT permittivity and Born charges with their ground state (11 atoms, 100 k-points): 31 min on 16 vCPUs (AMD EPYC).", "Our DFT code, r²SCAN DFPT Γ-point phonons with their ground state (11 atoms, 100 k-points): 2.1 min on 16 vCPUs (AMD EPYC).", "pydefect, finite-size charge corrections, 12 runs: 2 to 3 s each on 4 vCPUs (AMD EPYC), summing to 28 s.", "Its runs, timed or not, include those on the perfect crystal, and any on an element, but not those behind its hull of competing phases."]}}